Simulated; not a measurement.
{"formula": "TiTa(PO4)3", "space_group": "R3c", "property": "orbital make-up of the electronic states", "method": {"name": "r²SCAN, with Löwdin's projections of the states", "program": "our DFT code", "known_error": "In our tests on 61 crystals, our DFT code and VASP agreed within 0.05 eV on a centre and 1 point on a share nine times in ten, but another choice of orbitals often changes a share by 10 to 60% of itself, and typically moves a centre by 0.1 eV, or by 0.3 for an early metal's d and 0.7 for a metal's p."}, "notes": ["Our DFT code projects the states on free atoms' orbitals, made orthogonal by Löwdin's method, and our own script averages over energy, so counts and shares are approximate.", "A shell's centre is the mean energy of the middle 80% of its filled states, over all its element's atoms, and its marks are the means around their 10% and 90% points. Its count includes its share of the bonds, so a formally empty shell has one too.", "What a shell has below the lowest energy that is counted, as in the 2s bands of N, O and F, is left out, so its count can be short.", "Energies are from the valence-band top, and states are counted down to −12 eV. A shell may have gaps between its marks, so its centre is a mean and needn't be a level. Weight in a distant band can pull a mark far out, and the centre too.", "The shares of the highest filled and the lowest empty state are means over any states that are degenerate with them. Those within 0.3 eV can differ, since a flatter band nearby can outweigh that state.", "The rest of the states lies in shells that aren't named, such as most elements' outer s, or in no orbital, as between the atoms. Most metals' empty p shells aren't projected on, so their neighbours' counts and shares take in part of that weight.", "These states are calculated without spin–orbit coupling, which would split Ta 5d.", "The remaining notes are on the crystal's structure and ground state.", "In a wide-gap oxide of Ti, V, Nb, Ta, Mo or W, the gap in r²SCAN is typically 0 to 15% below the measured edge of absorption, by our tests."], "structure": {"cell": {"a": 8.615, "c": 22.071}, "sites": [["Ti", "6a", 0, 0, 0.002], ["Ta", "6a", 0, 0, 0.2195], ["P", "18b", 0.0071, 0.2853, 0.1095], ["O", "18b", 0.0341, 0.1984, 0.054], ["O", "18b", 0.0286, 0.2011, 0.7679], ["O", "18b", 0.1656, 0.4698, 0.8327], ["O", "18b", 0.1692, 0.4693, 0.1195]], "relaxed_in": "r²SCAN", "starting_structure": "a calculated one from the Materials Project"}, "values": {"filled_shells": {"Ti 3d": {"electrons_per_atom": 1.9, "centre_eV": -3.89, "lower_mark_eV": -7.0, "upper_mark_eV": -1.3}, "Ta 5d": {"electrons_per_atom": 2.3, "centre_eV": -4.8, "lower_mark_eV": -8.6, "upper_mark_eV": -1.9}, "P 3p": {"electrons_per_atom": 1.0, "centre_eV": -5.26, "lower_mark_eV": -6.8, "upper_mark_eV": -2.2}, "O 2p": {"electrons_per_atom": 5.0, "centre_eV": -2.98, "lower_mark_eV": -6.7, "upper_mark_eV": -0.5}}, "shares_within_0.3_eV_of_the_valence_band_top_percent": {"O 2p": 98, "the rest": 1}, "shares_within_0.3_eV_of_the_conduction_band_bottom_percent": {"Ti 3d": 77, "O 2p": 14, "Ta 5d": 3, "P 3p": 3, "the rest": 3}, "shares_of_the_highest_filled_state_percent": {"O 2p": 99, "the rest": 1}, "shares_of_the_lowest_empty_state_percent": {"Ti 3d": 80, "O 2p": 10, "P 3p": 4, "Ta 5d": 1, "the rest": 4}}, "ground_state": {"method": "r²SCAN", "program": "our DFT code", "energy_above_hull_meV_per_atom": 0, "magnetic_order": "none"}, "run_times": {"this_property": ["Our DFT code, r²SCAN single point with density of states (34 atoms, 4×4×4 k-mesh, 8×8×8 k-mesh for the density of states): 70 s on 16 vCPUs (AMD EPYC)."]}}